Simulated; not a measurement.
{"formula": "Ba2F5", "space_group": "Ibam", "property": "surface energy and work function", "of": {"face": "(0 1 0)", "termination": "half a plane of F, with F at 1.03 Å and Ba at 1.62 Å beneath it as cut"}, "method": {"name": "r²SCAN on a slab", "program": "dft", "known_error": "In our r²SCAN tests on four faces of Fe and Ni, work functions were 0.25 to 1.0 eV too low, and Fe's mean surface energy matched measurement; other magnets' are untested."}, "notes": ["The slab was started in the crystal's magnetic order, and no other was tried at the face.", "The surface stress is rough: in our test on one face of a metal, it went from 0.8 to 1.9 N/m with the mesh and the thickness.", "The moments are sizes, for each element's outermost atoms, however deep those lie. Each is within a sphere whose radius is about 0.4 of its atom's shortest bond, so a change in that bond at the face changes the value by that alone.", "The cut leaves half of one plane on each side, and a face that ends in a whole plane can have very different values.", "The slab is bare and stoichiometric. A learned potential (PET-OMat) chose its cut and starting positions, from which r²SCAN relaxed it, with its middle held. A reconstruction may have been missed, and no other thickness was tried.", "The remaining notes are on the crystal's structure and ground state.", "r²SCAN can give a metal moments that are too large, or that the real one lacks, and can choose the wrong order."], "caution": "The crystal's structure or ground state is in some doubt; see the notes after the results.", "structure": {"cell": {"a": 6.994, "b": 13.759, "c": 4.93}, "sites": [["Ba", "8j", 0.231, 0.3824, 0], ["F", "4a", 0, 0, 0.25], ["F", "8g", 0, 0.2369, 0.25], ["F", "8j", 0.1428, 0.5748, 0]], "relaxed_in": "r²SCAN", "starting_structure": "a calculated one from the Alexandria database", "slab": {"atoms": 56, "thickness_A": 13.8, "surface_cell": {"a": 6.99, "b": 9.86, "gamma": 90.0}}}, "values": {"surface_energy_J_per_m2": 0.47, "work_function_eV": 8.1, "tensile_surface_stress_averaged_over_directions_N_per_m": 0.2, "outer_atoms_move_out_from_slab_middle_A": {"F": -0.08}, "moment_within_spheres_of_topmost_atoms_μB": {"F": 0.48}, "their_moment_within_spheres_in_the_crystal_μB": {"F": 0.34}}, "ground_state": {"method": "r²SCAN", "program": "dft", "energy_above_hull_meV_per_atom": 19, "magnetic_order": "ferromagnetic", "kind_of_order_is_decided_in_this_method": false}, "notes_on_the_results": {"notes": ["The cut breaks 23.2 Ba–F (2.72 to 2.77 Å) bonds per nm², besides 2.9 F–F (2.46 Å) contacts, for the two new faces together.", "Another cut of this face gives 0.37 J/m².", "The remaining notes are on the crystal's structure and ground state.", "The magnetic order is undecided, since the lowest states are too close to rank with confidence.", "The crystal's carriers and moments are those of holes in its anions' p bands. A functional without exact exchange spreads such holes too far, and so can a hybrid on the same symmetric structure. A real crystal would probably trap them, on single anions or in bonds between two, and not be a magnetic metal."]}, "run_times": {"this_property": ["The learned potential PET-OMat, first guess at the structure, which DFT may not use (14 atoms): 8 s on 4 vCPUs (AMD EPYC).", "The learned potential PET-OMat, screening and relaxations of candidate slabs, 3 runs (at most 96 atoms): from 84 s (1 face) to 5.0 min (13 faces) on 16 vCPUs (Intel Xeon), summing to 8.3 min.", "r²SCAN relaxation in a fixed cell, 5 runs (spin-polarised, cell with vacuum): from 2.0 min (28 atoms, 48 k-points, 7 steps) to 17 min (84 atoms, 15 k-points, 11 steps) on 16 vCPUs (Intel Xeon), summing to 29 min.", "r²SCAN single point, 10 runs (spin-polarised): from 29 s (14 atoms, 11×11×11 k-mesh) to 15 min (84 atoms, 35 k-points, cell with vacuum) on 16 vCPUs (Intel Xeon), summing to 35 min.", "r²SCAN single point with band energies (42 atoms, 56 k-points, bands at 20 k-points, spin-polarised, cell with vacuum): 7.3 min on 16 vCPUs (Intel Xeon).", "Together these used 21 vCPU-hours.", "These runs were for 5 cuts of its faces together."]}}